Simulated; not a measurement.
{"formula": "Ba2PdAu", "space_group": "Fm-3m", "property": "optical response and colour of a metal", "method": {"name": "r²SCAN", "program": "dft", "known_error": "In our tests on 21 metals, its reflectance near 633 nm missed the measured one by 4 percentage points in the median, but by 19 to 28 in copper, TiN and AuAl₂, and in an earlier test by 38 in VN."}, "notes": ["The spectrum is that of independent particles, without local fields or spin–orbit coupling. The free electrons' damping isn't calculated, but taken as 0.1 eV. The transitions between bands are smeared by 0.1 eV, and their lifetimes, which would smooth peaks and dips, are left out.", "A reflectance is a flat surface's at normal incidence, and the colour is that of its mirror reflection in daylight. They and ε are means over polarisations. The film is free-standing and has that mean ε, and the sunlight is AM1.5G. The sphere is far smaller than the wavelength, and a value for a range is a mean over photon energy.", "r²SCAN puts the filled d bands of Au too high, so any transitions from them begin too low, in a true metal by some tenths of an eV.", "The lowest plasmon is taken as the first energy at which ε₁ rises through zero with an ε₂ under 2, or under 5 if that zero is sharp. The strongest peak of energy loss can lie far higher."], "caution": "The crystal's structure or ground state is in some doubt; see the notes after the results.", "values": {"unscreened_plasma_energy_of_free_electrons_eV": 4.52, "lowest_plasmon_eV": 1.16, "interband_onset_eV": 1.15, "width_of_clear_window_above_plasmon_eV": 0.0, "reflectance_percent": {"450 nm": 53, "550 nm": 48, "633 nm": 47, "650 nm": 46}, "permittivity_at_633_nm": {"ε1": 8.3, "ε2": 18}, "interband_ε2": {"0.5 eV": 0.22, "0.75 eV": 0.19, "1 eV": 0.19, "1.25 eV": 1.6, "1.5 eV": 4.1, "2 eV": 18, "3 eV": 9.5, "5 eV": 7.4}, "colour_CIELAB": {"L*": 75, "a*": 0, "b*": -4, "C*": 4}, "sunlight_absorbed_by_an_opaque_piece_percent": 51, "daylight_through_a_10_nm_film_percent": 26, "absorption_of_a_small_sphere_in_water_um2_per_um3": {"400 to 700 nm": 17, "700 to 1350 nm": 11}, "mean_interband_ε2_from_800_to_2500_nm": 1.1}, "structure": {"cell": {"a": 7.851}, "sites": [["Ba", "8c", 0.25, 0.25, 0.25], ["Pd", "4a", 0, 0, 0], ["Au", "4b", 0.5, 0.5, 0.5]], "relaxed_in": "r²SCAN", "starting_structure": "a calculated one from the Alexandria database"}, "ground_state": {"method": "r²SCAN", "program": "dft", "energy_above_hull_meV_per_atom": 40, "magnetic_order": "none"}, "notes_on_the_results": {"notes": ["With the transitions between bands, the lowest plasmon lies at 1.16 eV, where the mean ε₁ rises through zero and ε₂, with the free electrons' part, is 2.4. With such a loss a zero counts only if its width is under a fifth of its energy, and this one's width is 0.14 eV, which depends on the assumed damping.", "Up to 8 eV, the mean ε₂ of the transitions between bands has local peaks of 17 at 2.0 eV, 7.5 at 5.0 eV, 3.5 at 6.5 eV and 3.5 at 7.3 eV. It first reaches 1 at 1.15 eV. It is over 1 at the plasmon, so no clear window, in which it would stay under 1, opens there.", "Between 0.5 and 5 eV, a small sphere of it in water absorbs with its most prominent peak at 1.07 eV, where its cross-section for each volume is 53 μm² per μm³ and ε is −3.3 + 2.1i. The sphere's plasmon needs ε₁ near −3.5 and a small ε₂.", "The remaining notes are on the crystal's structure and ground state.", "The crystal lies 40 meV per atom above another structure of this formula, one from OQMD in space group P2_1/m."]}, "run_times": {"this_property": ["r²SCAN single point with independent-particle optics (4 atoms, 8×8×8 k-mesh, 79 bands, k·p interpolation between the k-points): 39 s on 4 vCPUs (Intel Xeon)."]}}